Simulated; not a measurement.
{"formula": "KAs2F7", "space_group": "P2_1/c", "property": "Bader charges", "method": {"name": "r²SCAN+rVV10, with Bader's analysis of the density", "program": "our DFT code", "known_error": "In our tests on over 100 crystals, our DFT code's and VASP's mean charges of an element differed by 0.01 e in the median, and by about 0.3 e at most, in perchlorates, where our DFT code's match a calculation with all the electrons."}, "notes": ["Sites are numbered by element in the order of the structure's list, and are given only where an element's atoms differ by 0.05 e or more.", "A Bader charge is not an oxidation state: in a salt it's usually smaller, and in an alloy it also counts how the atoms share the space.", "Our own script averages the atoms' charges, and gives any maximum of the density on a bond between two like atoms of a non-metal or metalloid to those atoms.", "The remaining notes are on the crystal's structure and ground state.", "The gap of a halide in r²SCAN+rVV10 is typically 25 to 35% too narrow, by our tests."], "structure": {"cell": {"a": 10.621, "b": 7.247, "c": 8.534, "beta": 110.52}, "sites": [["K", "4e", 0.0804, 0.1537, 0.2242], ["As", "4e", 0.2301, 0.6836, 0.1683], ["As", "4e", 0.4067, 0.1691, 0.1241], ["F", "4e", 0.064, 0.6813, 0.601], ["F", "4e", 0.1354, 0.5051, 0.214], ["F", "4e", 0.181, 0.6273, 0.9542], ["F", "4e", 0.2337, 0.2068, 0.0172], ["F", "4e", 0.3712, 0.4988, 0.2015], ["F", "4e", 0.3742, 0.117, 0.3066], ["F", "4e", 0.3852, 0.5629, 0.5541]], "relaxed_in": "r²SCAN+rVV10", "starting_structure": "a calculated one from the Materials Project"}, "values": {"mean_charges_e": {"K": 0.91, "As": 2.08, "F": -0.72}, "charges_of_unlike_sites_e": {"F1": -0.76, "F2": -0.72, "F3": -0.71, "F4": -0.71, "F5": -0.75, "F6": -0.7, "F7": -0.72}, "mean_basin_volumes_Å3": {"K": 18.1, "As": 14.7, "F": 15.0}}, "ground_state": {"method": "r²SCAN+rVV10", "program": "our DFT code", "energy_above_hull_meV_per_atom": 0, "magnetic_order": "none"}, "run_times": {"this_property": ["Our DFT code, r²SCAN+rVV10 single point with Bader charges (40 atoms, 72 k-points): 33 s on 16 vCPUs (AMD EPYC)."]}}